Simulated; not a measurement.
{"title": "First ligand exchange, on α-cristobalite SiO₂(101) with 4.9 single silanols per nm²: RuCpEt(CO)₂ binds at O–H and loses Et as C₂H₆", "sort": "first ligand exchange", "process": "Steps of this sort occur in a precursor's half-cycle of atomic layer deposition. These molecules and this surface are one of many combinations that were calculated for comparison, and need not be a working process.", "equation": "O–H* + RuCpEt(CO)₂ → O–Ru(C₅H₅)(CO)₂* + C₂H₆", "notation": "A star marks what is bound to the surface. Cp is cyclopentadienyl, Et is ethyl and CO is carbonyl.", "surface": "α-cristobalite SiO₂(101) with 4.9 single silanols per nm²", "molecules": ["RuCpEt(CO)₂, dicarbonyl(cyclopentadienyl)(ethyl)ruthenium", "C₂H₆, ethane"], "method": {"slab": "The slab was cut from the bulk crystal, with two sheets of tetrahedra. Its lowest layers are held at the bulk's places, and their cut bonds are capped with H. Its top was annealed with the learned potential PET-MAD-S 1.6, and r²SCAN+rVV10 then chose among several forms. The cell has r²SCAN+rVV10's own lattice constants. For this record DFT relaxed all but the 40 held atoms of the slab's 112 (Si₃₂H₁₆O₆₄), in a periodic cell of 12.86 by 12.86 Å at 99° (1.63 nm²) that is 27.5 Å high.", "dft": "Plane-wave PAW DFT in our DFT code, with a cutoff of 540 eV (around which the plane waves fade out), the Γ point alone, Gaussian smearing of 0.01 eV and a dipole correction. Each gas is one molecule in a box, at the same cutoff. Structures were converged on r²SCAN+rVV10's own forces, to 0.03 eV/Å unless a doubt says otherwise, by our optimiser, in which a learned potential only chooses the next point. Each energy is then a single point with a search for lower electronic states, magnetic ones included. The values in HSE06-D3(BJ), rev-vdW-DF2, RPBE and ωB97M-V are such single points on r²SCAN+rVV10's structures, and not those methods' own minima or saddles. RPBE has no dispersion term, so can put a state that dispersion binds, as it does a large adsorbed molecule, far too high.", "search": "Paths were searched with the potential PET-MAD (PET-MAD-S 1.6, learned from r²SCAN without spin), with D3(BJ) added. From 8 choices of reacting atoms it relaxed 206 poses with the bonds half made, tried to climb from 32 of them to saddles, and drove the bonds from 20 other starts, and found 46 paths, repeats included. The choices were of these sorts: at an OH bonded to one Si, with that group's own hydrogen; at an OH bonded to one Si, with the proton of a neighbour, an OH bonded to one Si; at an OH bonded to one Si, with that group's own hydrogen, from a start that also touches an OH bonded to one Si. A second learned potential made 172 further searches for saddles and relaxed 200 poses of the adsorbed gas. The path that is given began as the second potential's proposal. 10 of the lowest paths were then tried in DFT. The record gives one that runs downhill from the gas if there is one, and otherwise the lowest, preferring those without side reactions. Each saddle has a negative curvature in DFT, and was followed down on both sides. A lower path, or another reaction altogether, may exist. Any barrier between the gas and the path's start wasn't searched for in DFT.", "zero_point_terms": "They are harmonic, from the vibrations of 14 atoms at and around the reacting bonds, with all the others held. Each is for r²SCAN+rVV10's own states, and needn't suit a method whose value is between others. None is given for a value whose free molecule isn't wholly among those atoms.", "warnings": "The optimiser's points go through the program's interface for dynamics, which can warn of a trajectory's energy whenever the search jumps to an unrelated structure. A real change of electronic state at a given structure shows against its single point, and is then listed as a doubt."}, "known_errors": ["This sort of step missed our check against measurements. Against 4 measured apparent activation energies, of silanes with silica's OH and of water with Al–CH₃, with zero-point terms added, r²SCAN+rVV10 was off by 0.27 eV on average (31% of their mean size), and too low in 2. On the same structures the error was 0.26 eV (30%) in HSE06-D3(BJ), 0.28 eV (33%) in rev-vdW-DF2, 0.48 eV (56%) in RPBE. Of 5 differences over 0.3 eV between those cases, r²SCAN+rVV10 had the right sign in 3, and was off by 0.45 eV (55%) on average. One reference was measured in supercritical CO₂, and one is our slope through two measured rates. No barrier of a metal precursor, or on a nitride, was checked. As a rough test of energies, one molecule's ligand exchanges in r²SCAN+rVV10 released this share of a whole cycle's measured heat, which includes the film's condensation: 72% for Al₂O₃.", "In 97 random steps of this kind, searched with one potential, a second search with twice the tries found a path more than 0.1 eV lower, or one with no barrier, in 16, where barriers averaged 0.9 eV. Three slower ones hadn't ended, and neither search can find a mechanism that wasn't among its routes.", "On our structures, mostly of non-metals, VASP's single points repeated 133 of r²SCAN+rVV10's barriers to 0.008 eV on average (1% of their mean size), and 159 reaction energies to 0.012 eV (1%). A finer k-mesh moved such values by under 0.01 eV on average (under 1%), and by 0.17 eV at most.", "Energies are electronic ones, extrapolated to no smearing, with no zero-point, thermal or entropy terms and no spin–orbit coupling. They hold for this slab and coverage, and the slab's size wasn't varied for this case."], "reacting_bonds": {"site_and_mechanism": "at an OH bonded to one Si, with that group's own hydrogen, from a start that also touches an OH bonded to one Si (as the search began, since a pair that it drew together doesn't meet on the path)", "bonds_to_form": ["H109–C125", "Ru113–O105"], "bonds_to_break": ["O105–H109", "Ru113–C125"], "pairs_that_the_search_drew_together": ["Ru113–O98"]}, "outcome": "Two saddles were found on the path.", "values": [{"quantity": "barrier", "definition": "The energy of saddle 1 less that of the adsorbed complex. It's the path's largest rise from a minimum to a later saddle. The path itself starts 0.03 eV above the latter, and no barrier between those two was calculated.", "eV": {"r²SCAN+rVV10": 1.31, "HSE06-D3(BJ)": 1.36, "rev-vdW-DF2": 1.22, "RPBE": 1.43, "ωB97M-V": 1.3}, "agreement": "The slab's 4 methods with dispersion span 0.14 eV, or 11% of r²SCAN+rVV10's value.", "zero_point_term_to_add_eV": {"r²SCAN+rVV10": -0.14}}, {"quantity": "saddle's energy from the gas", "definition": "The energy of saddle 1 less that of the reactants apart. It's negative where the saddle lies below the gas's level.", "eV": {"r²SCAN+rVV10": 0.58, "HSE06-D3(BJ)": 0.59, "rev-vdW-DF2": 0.61, "RPBE": 1.7, "ωB97M-V": 0.56}, "agreement": "The slab's 4 methods with dispersion agree on the sign, and span 0.05 eV, or 9% of r²SCAN+rVV10's value. RPBE, without dispersion, has the same sign as r²SCAN+rVV10."}, {"quantity": "reverse barrier", "definition": "The energy of saddle 1 less that of the path's end. It's the largest such rise on the way back from the path's end.", "eV": {"r²SCAN+rVV10": 1.47, "HSE06-D3(BJ)": 1.53, "rev-vdW-DF2": 1.4, "RPBE": 1.58, "ωB97M-V": 1.62}, "agreement": "The slab's 4 methods with dispersion span 0.22 eV, or 15% of r²SCAN+rVV10's value.", "zero_point_term_to_add_eV": {"r²SCAN+rVV10": -0.13}}, {"quantity": "largest rise", "definition": "Each method's own largest rise from one state to a later one, between the reactants and the products, among the states that it calculated. In r²SCAN+rVV10 it's from the adsorbed complex to saddle 1.", "eV": {"r²SCAN+rVV10": 1.31, "HSE06-D3(BJ)": 1.36, "rev-vdW-DF2": 1.22, "RPBE": 1.7, "ωB97M-V": 1.3}, "agreement": "The slab's 4 methods with dispersion span 0.14 eV, or 11% of r²SCAN+rVV10's value.", "zero_point_term_to_add_eV": {"r²SCAN+rVV10": -0.14}}, {"quantity": "adsorption energy", "definition": "The energy of the adsorbed complex less that of the reactants apart. It's negative where the gas binds, before it reacts. Only places near the reacting sites were searched.", "eV": {"r²SCAN+rVV10": -0.73, "HSE06-D3(BJ)": -0.78, "rev-vdW-DF2": -0.61, "RPBE": 0.26, "ωB97M-V": -0.74}, "agreement": "The slab's 4 methods with dispersion agree on the sign, and span 0.17 eV, or 23% of r²SCAN+rVV10's value. RPBE, without dispersion, has the opposite sign to r²SCAN+rVV10."}, {"quantity": "reaction energy", "definition": "The energy of the products apart less that of the reactants apart. It's negative where the step releases energy. The surface after was relaxed from this path's end, and may not be in its lowest form.", "eV": {"r²SCAN+rVV10": -0.67, "HSE06-D3(BJ)": -0.72, "rev-vdW-DF2": -0.61, "RPBE": -0.16, "ωB97M-V": -0.82}, "agreement": "The slab's 4 methods with dispersion agree on the sign, and span 0.21 eV, or 31% of r²SCAN+rVV10's value. RPBE, without dispersion, has the same sign as r²SCAN+rVV10."}, {"quantity": "reaction energy to the lowest product found", "definition": "The same equation's energy, to the lowest product of a separate search over sites and conformers, which a learned potential proposed and DFT relaxed. No path to that product was calculated. This case's series take this value. Its route or site, before it relaxed: at an OH bonded to one Si, with that group's own hydrogen. In it O98 is bonded to Si74 and Ru113; Ru113 is bonded to C131, C133, O98, C114, C115, C118, C116 and C117. It's the lower of the two in r²SCAN+rVV10, but in RPBE the product of the plain reaction energy lies lower.", "eV": {"r²SCAN+rVV10": -0.78, "HSE06-D3(BJ)": -0.8, "rev-vdW-DF2": -0.67, "RPBE": -0.07, "ωB97M-V": -0.88}, "agreement": "The slab's 4 methods with dispersion agree on the sign, and span 0.21 eV, or 27% of r²SCAN+rVV10's value. RPBE, without dispersion, has the same sign as r²SCAN+rVV10."}, {"quantity": "reaction energy before anything leaves", "definition": "The energy of the path's end less that of the reactants apart.", "eV": {"r²SCAN+rVV10": -0.89, "HSE06-D3(BJ)": -0.95, "rev-vdW-DF2": -0.79, "RPBE": 0.12, "ωB97M-V": -1.06}, "agreement": "The slab's 4 methods with dispersion agree on the sign, and span 0.27 eV, or 30% of r²SCAN+rVV10's value. RPBE, without dispersion, has the opposite sign to r²SCAN+rVV10."}, {"quantity": "desorption energy of what leaves", "definition": "The energy of the products apart less that of the path's end. It includes the surface's relaxation afterwards, and no barrier to it was searched for.", "eV": {"r²SCAN+rVV10": 0.22, "HSE06-D3(BJ)": 0.22, "rev-vdW-DF2": 0.18, "RPBE": -0.28, "ωB97M-V": 0.24}, "agreement": "The slab's 4 methods with dispersion agree on the sign, and span 0.06 eV, or 27% of r²SCAN+rVV10's value. RPBE, without dispersion, has the opposite sign to r²SCAN+rVV10.", "zero_point_term_to_add_eV": {"r²SCAN+rVV10": -0.03}}], "rate_constants": {"about": "log₁₀ of rates in s⁻¹ over one saddle at one site, by harmonic transition-state theory. Each takes its method's energies, and r²SCAN+rVV10's quantum vibrations of the atoms that the zero-point terms cover, with those under 50 cm⁻¹ raised to that. The spread is that of the methods with dispersion. It isn't the whole error, since tunnelling, other paths, anharmonic motion and the other atoms' entropy are left out. None is given where a barrier is too low for the theory, or from a molecule that the method binds by under 3kT. They haven't been checked against measurements, and aren't rates of growth or etching.", "tables": [{"of": "From the adsorbed complex over saddle 1. The molecule can desorb instead, so this doesn't rank gases by how readily they react.", "rates": [{"celsius": 100, "log10_per_second": {"r²SCAN+rVV10": -3.2, "HSE06-D3(BJ)": -4.0, "rev-vdW-DF2": -2.1, "RPBE": null, "ωB97M-V": -3.1}, "spread_in_decades": 1.9}, {"celsius": 200, "log10_per_second": {"r²SCAN+rVV10": 0.2, "HSE06-D3(BJ)": -0.4, "rev-vdW-DF2": 1.1, "RPBE": null, "ωB97M-V": 0.2}, "spread_in_decades": 1.5}, {"celsius": 300, "log10_per_second": {"r²SCAN+rVV10": 2.4, "HSE06-D3(BJ)": 1.9, "rev-vdW-DF2": 3.1, "RPBE": null, "ωB97M-V": 2.4}, "spread_in_decades": 1.2}, {"celsius": 400, "log10_per_second": {"r²SCAN+rVV10": 3.9, "HSE06-D3(BJ)": 3.5, "rev-vdW-DF2": 4.5, "RPBE": null, "ωB97M-V": 4.0}, "spread_in_decades": 1.0}]}, {"of": "Backwards from the path's end over saddle 1. The molecule can desorb instead, so this doesn't rank gases by how readily they react.", "rates": [{"celsius": 100, "log10_per_second": {"r²SCAN+rVV10": -6.6, "HSE06-D3(BJ)": -7.5, "rev-vdW-DF2": -5.7, "RPBE": null, "ωB97M-V": -8.7}, "spread_in_decades": 3.0}, {"celsius": 200, "log10_per_second": {"r²SCAN+rVV10": -2.8, "HSE06-D3(BJ)": -3.5, "rev-vdW-DF2": -2.1, "RPBE": null, "ωB97M-V": -4.5}, "spread_in_decades": 2.4}, {"celsius": 300, "log10_per_second": {"r²SCAN+rVV10": -0.3, "HSE06-D3(BJ)": -0.9, "rev-vdW-DF2": 0.3, "RPBE": null, "ωB97M-V": -1.7}, "spread_in_decades": 2.0}, {"celsius": 400, "log10_per_second": {"r²SCAN+rVV10": 1.4, "HSE06-D3(BJ)": 0.9, "rev-vdW-DF2": null, "RPBE": null, "ωB97M-V": 0.3}}]}]}, "states": {"about": "All of these are r²SCAN+rVV10's, unless a key names another method. An atom's number is its place in the cell, and a bonded neighbour is any atom within about 1.3 times the sum of the covalent radii, which at a saddle can be a mere contact. Energies count from the surface before the step, with any arriving gas far away. An imaginary wavenumber is from DFT's curvature along a direction that the optimiser's model gave, so its size is a lower limit. Stiff vibrations are the harmonic ones above 1300 cm⁻¹, of the atoms around the reacting bonds alone. A slab's gap and edges are those of the whole thin slab at its k-points, surface states and underside included, so they aren't the material's own. Where a molecule has no bound empty level, its LUMO is a state of its box. The dipole is the whole cell's, and is positive where its positive end is on top.", "in_order": [{"state": "the surface before the step", "is": "a minimum", "lengths_Å": {"O105–H109": 0.96}, "stiff_vibrations_per_cm": [3731, 3802], "bonded_neighbours_Å": {"O98": "H102 0.97, Si74 1.63", "O105": "H109 0.96, Si81 1.63", "H109": "O105 0.96"}, "bader_charges_e": {"O98": -1.46, "O105": -1.45, "H109": 0.62}, "gap_eV": {"r²SCAN+rVV10": 6.72, "HSE06-D3(BJ)": 7.77}, "band_edges_from_the_vacuum_eV": {"r²SCAN+rVV10": {"highest_filled": -8.31, "lowest_empty": -1.59}, "HSE06-D3(BJ)": {"highest_filled": -9.17, "lowest_empty": -1.4}}, "dipole_e_Å": -0.08}, {"state": "the arriving gas", "is": "a molecule of RuC₉H₁₀O₂", "lengths_Å": {"Ru113–C125": 2.15}, "bonded_neighbours_Å": {"Ru113": "8 C at 1.85 to 2.30", "C125": "H129 1.09, H130 1.09, C124 1.52, Ru113 2.15"}, "bader_charges_e": {"Ru113": 0.85, "C125": -0.11}, "homo_lumo_gap_eV": {"r²SCAN+rVV10": 4.11, "HSE06-D3(BJ)": 5.02}}, {"state": "the adsorbed complex", "is": "a minimum off the path, the lowest that was found with the gas whole, which may lie at another site", "energy_eV": -0.73, "lengths_Å": {"Ru113–C125": 2.18, "Ru113–H102": 2.66, "C131–H102": 2.27}, "bonded_neighbours_Å": {"H102": "O98 0.97", "Ru113": "8 C at 1.85 to 2.29", "C125": "H130 1.09, H129 1.10, C124 1.52, Ru113 2.18", "C131": "O132 1.16, Ru113 1.85"}, "bader_charges_e": {"H102": 0.61, "Ru113": 0.84, "C125": -0.15, "C131": 0.93, "sum over the atoms from the gas": 0.05}, "gap_eV": {"r²SCAN+rVV10": 4.11, "HSE06-D3(BJ)": 5.02}, "dipole_e_Å": 0.16}, {"state": "the path's start", "is": "a minimum", "energy_eV": -0.7, "lengths_Å": {"H109–C125": 2.33, "Ru113–O105": 3.68, "O105–H109": 0.97, "Ru113–C125": 2.17, "Ru113–O98": 5.2}}, {"state": "saddle 1", "is": "a saddle", "energy_eV": 0.58, "lengths_Å": {"H109–C125": 1.32, "Ru113–O105": 3.19, "O105–H109": 1.49, "Ru113–C125": 2.37, "Ru113–O98": 4.96}, "angles_deg": {"O105–H109–C125": 144, "Ru113–C125–H109": 59, "H109–O105–Ru113": 30, "C125–Ru113–O105": 55}, "imaginary_wavenumber_per_cm": 996, "bonded_neighbours_Å": {"O98": "H102 0.97, Si74 1.63", "O105": "Si81 1.58", "H109": "C125 1.32", "Ru113": "8 C at 1.87 to 2.37", "C125": "H130 1.09, H129 1.10, H109 1.32, C124 1.52, Ru113 2.37"}, "bader_charges_e": {"O98": -1.46, "O105": -1.54, "H109": 0.32, "Ru113": 0.9, "C125": -0.27}, "gap_eV": {"r²SCAN+rVV10": 3.3, "HSE06-D3(BJ)": 4.41}, "dipole_e_Å": 0.58}, {"state": "intermediate 1", "is": "a minimum", "energy_eV": 0.37, "lengths_Å": {"H109–C125": 1.16, "Ru113–O105": 3.43, "O105–H109": 2.21, "Ru113–C125": 2.58, "Ru113–O98": 4.99}, "other_bonds_since_the_reactants": "H109–Ru113 formed"}, {"state": "saddle 2", "is": "a saddle", "energy_eV": 0.5, "lengths_Å": {"H109–C125": 1.12, "Ru113–O105": 2.98, "O105–H109": 2.29, "Ru113–C125": 3.0, "Ru113–O98": 4.75}, "angles_deg": {"O105–H109–C125": 136, "Ru113–C125–H109": 29, "H109–O105–Ru113": 45, "C125–Ru113–O105": 65}, "imaginary_wavenumber_per_cm": 77, "bonded_neighbours_Å": {"O98": "H102 0.99, Si74 1.63", "O105": "Si81 1.58", "H109": "C125 1.12", "Ru113": "C131 1.87, C133 1.89, C114 2.16, C115 2.23, C118 2.25, C117 2.27, C116 2.27", "C125": "H130 1.09, H129 1.09, H109 1.12, C124 1.52"}, "bader_charges_e": {"O98": -1.48, "O105": -1.55, "H109": -0.05, "Ru113": 0.9, "C125": 0.04}, "gap_eV": {"r²SCAN+rVV10": 2.02, "HSE06-D3(BJ)": 3.08}, "dipole_e_Å": 0.73}, {"state": "the path's end", "is": "a minimum", "energy_eV": -0.89, "lengths_Å": {"H109–C125": 1.09, "Ru113–O105": 2.11, "O105–H109": 3.5, "Ru113–C125": 4.38, "Ru113–O98": 3.91}, "bonded_neighbours_Å": {"O98": "H102 0.98, Si74 1.64", "O105": "Si81 1.60, Ru113 2.11", "H109": "C125 1.09", "Ru113": "C131 1.87, C133 1.87, C114 2.20, C118 2.21, C117 2.26, C115 2.29, C116 2.31, O105 2.11", "C125": "H129 1.09, H130 1.09, H109 1.09, C124 1.52"}, "bader_charges_e": {"O98": -1.47, "O105": -1.48, "H109": -0.03, "Ru113": 1.01, "C125": 0.05}, "gap_eV": {"r²SCAN+rVV10": 3.22, "HSE06-D3(BJ)": 4.39}, "dipole_e_Å": 0.48}, {"state": "the surface after the step", "is": "a minimum", "lengths_Å": {"Ru113–O105": 2.11, "Ru113–O98": 4.24}, "stiff_vibrations_per_cm": [3557], "bonded_neighbours_Å": {"O98": "H102 0.98, Si74 1.64", "O105": "Si81 1.60, Ru113 2.11", "Ru113": "C133 1.87, C131 1.87, C114 2.20, C118 2.20, C115 2.27, C117 2.28, C116 2.31, O105 2.11"}, "bader_charges_e": {"O98": -1.47, "O105": -1.47, "Ru113": 1.02}, "gap_eV": {"r²SCAN+rVV10": 3.32, "HSE06-D3(BJ)": 4.49}, "band_edges_from_the_vacuum_eV": {"r²SCAN+rVV10": {"highest_filled": -5.91, "lowest_empty": -2.59}, "HSE06-D3(BJ)": {"highest_filled": -6.52, "lowest_empty": -2.02}}, "dipole_e_Å": 0.49}, {"state": "the leaving gas", "is": "a molecule of C₂H₆", "lengths_Å": {"H109–C125": 1.09}, "bonded_neighbours_Å": {"H109": "C125 1.09", "C125": "H109 1.09, H130 1.09, H129 1.09, C124 1.52"}, "bader_charges_e": {"H109": -0.02, "C125": 0.06}, "homo_lumo_gap_eV": {"r²SCAN+rVV10": 8.37, "HSE06-D3(BJ)": 8.77}}]}, "structures": {"about": "Positions in Å of the reacting groups and the atoms that hold them, with the vacuum along +z. The slab is periodic in its plane, so two bonded atoms may be printed a cell apart. The minima and saddles are r²SCAN+rVV10's.", "the path's start": "Si74 1.21 10.62 12.36; Si81 5.08 12.20 12.73; O98 1.30 11.44 13.76; H102 1.71 11.07 14.55; O105 4.91 11.34 14.09; H109 5.00 11.80 14.94; Ru113 4.76 13.62 16.98; C114 4.50 15.86 17.30; C115 3.77 15.51 16.14; C116 4.70 15.02 15.17; C117 6.00 15.08 15.74; C118 5.89 15.59 17.06; H119 4.08 16.26 18.21; H120 2.71 15.59 16.00; H121 4.46 14.72 14.16; H122 6.91 14.77 15.25; H123 6.70 15.77 17.74; C124 6.23 10.79 17.14; C125 6.42 12.24 16.73; H126 7.15 10.22 16.97; H127 5.43 10.30 16.58; H128 5.98 10.70 18.20; H129 6.75 12.30 15.69; H130 7.22 12.69 17.32; C131 4.75 13.08 18.76; O132 4.73 12.78 19.87; C133 3.46 12.37 16.59; O134 2.59 11.64 16.35", "saddle 1": "Si74 1.27 10.64 12.35; Si81 5.00 12.15 12.81; O98 1.54 11.38 13.79; H102 2.46 11.31 14.11; O105 4.72 11.42 14.18; H109 5.53 11.93 15.32; Ru113 5.05 13.34 16.70; C114 4.70 15.45 17.30; C115 3.89 15.18 16.17; C116 4.74 14.89 15.06; C117 6.09 15.00 15.52; C118 6.08 15.35 16.89; H119 4.35 15.72 18.29; H120 2.81 15.18 16.13; H121 4.42 14.66 14.06; H122 6.97 14.80 14.93; H123 6.94 15.53 17.51; C124 6.64 10.38 16.50; C125 6.68 11.79 15.95; H126 7.61 9.89 16.36; H127 5.89 9.78 15.99; H128 6.41 10.36 17.57; H129 7.11 11.82 14.94; H130 7.34 12.43 16.53; C131 5.43 12.73 18.43; O132 5.63 12.45 19.52; C133 3.57 12.20 16.62; O134 2.62 11.57 16.62", "saddle 2": "Si74 1.31 10.66 12.36; Si81 4.96 12.17 12.84; O98 1.64 11.40 13.78; H102 2.60 11.36 14.02; O105 4.57 11.45 14.19; H109 6.37 11.99 15.50; Ru113 5.05 13.30 16.48; C114 4.55 15.26 17.21; C115 3.81 15.09 15.99; C116 4.74 14.94 14.94; C117 6.06 15.07 15.50; C118 5.95 15.32 16.88; H119 4.12 15.43 18.19; H120 2.74 15.03 15.89; H121 4.50 14.77 13.91; H122 6.99 14.97 14.95; H123 6.76 15.47 17.57; C124 7.14 10.19 16.43; C125 7.36 11.52 15.74; H126 8.08 9.65 16.52; H127 6.45 9.57 15.85; H128 6.72 10.30 17.43; H129 7.80 11.41 14.75; H130 7.97 12.20 16.33; C131 5.66 12.64 18.12; O132 6.01 12.40 19.19; C133 3.58 12.11 16.51; O134 2.65 11.47 16.61", "the path's end": "Si74 1.31 10.64 12.35; Si81 5.00 12.20 12.79; O98 1.61 11.38 13.78; H102 2.56 11.37 14.02; O105 4.62 11.47 14.16; H109 7.89 11.88 15.35; Ru113 4.62 12.41 16.05; C114 4.31 14.11 17.43; C115 3.68 14.50 16.19; C116 4.69 14.56 15.20; C117 5.95 14.24 15.79; C118 5.71 13.97 17.17; H119 3.82 14.00 18.38; H120 2.64 14.70 16.03; H121 4.52 14.79 14.16; H122 6.90 14.22 15.29; H123 6.46 13.71 17.91; C124 9.52 11.16 16.60; C125 8.95 12.05 15.51; H126 10.59 11.31 16.72; H127 9.36 10.10 16.36; H128 9.05 11.35 17.57; H129 9.45 11.86 14.56; H130 9.09 13.11 15.74; C131 5.71 11.03 16.67; O132 6.37 10.19 17.10; C133 3.11 11.48 16.63; O134 2.18 11.00 17.10"}, "run_times": ["search for the step's paths with the learned potential PET-MAD and D3(BJ) (134 atoms): 6,152 s on 16 vCPUs (AMD EPYC).", "first guesses at the step's saddles with the learned potential PET-MAD and D3(BJ), 2 runs (134 atoms): 388 to 807 s each on 16 vCPUs (AMD EPYC).", "searches for saddles and their ends with a learned potential, and not DFT, 3 runs (134 atoms): 26 to 355 s each on one shared H100.", "turning groups about their bonds, with no energies: 2 s on 4 vCPUs (AMD EPYC).", "relaxations with a learned potential, and not DFT, 2 runs (126 to 134 atoms): 28 to 42 s each on one shared H100.", "checks of the proposed structures with the learned potential PET-MAD and D3(BJ), 2 runs (134 atoms): 57 to 626 s each on 8 vCPUs (AMD EPYC).", "r²SCAN+rVV10 relaxation in our DFT code, with the learned potential PET-MAD choosing the steps, 11 runs (112 to 134 atoms): 40 to 620 s each on 16 vCPUs (AMD EPYC, Intel Xeon).", "r²SCAN+rVV10 single point in our DFT code, with a search for lower electronic states, 16 runs (112 to 134 atoms): 43 to 276 s each on 16 vCPUs (AMD EPYC, Intel Xeon).", "r²SCAN+rVV10 relaxation of a molecule in our DFT code, with the learned potential PET-MAD choosing the steps, 3 runs (8 to 22 atoms): 34 to 67 s each on 8 vCPUs (AMD EPYC, Intel Xeon).", "r²SCAN+rVV10 single point of a molecule in our DFT code, with a search for lower electronic states, 3 runs (8 to 22 atoms): 28 to 74 s each on 8 vCPUs (AMD EPYC, Intel Xeon).", "r²SCAN+rVV10 search for saddles and their ends in our DFT code, with the learned potential PET-MAD choosing the steps (134 atoms): 3,488 s on 16 vCPUs (AMD EPYC).", "search for the lowest product with the learned potential PET-MAD and D3(BJ) (134 atoms): 436 s on 16 vCPUs (AMD EPYC).", "rev-vdW-DF2 single point in our DFT code, with a search for lower electronic states, 2 runs (112 to 126 atoms): 34 to 142 s each on 16 vCPUs (AMD EPYC, Intel Xeon).", "RPBE single point in our DFT code, with a search for lower electronic states, 2 runs (112 to 126 atoms): 29 to 93 s each on 16 vCPUs (AMD EPYC, Intel Xeon).", "HSE06-D3(BJ) single point in our DFT code, with a search for lower electronic states (126 atoms): 999 s on 16 vCPUs (Intel Xeon).", "ωB97M-V single point in our DFT code, with a search for lower electronic states (126 atoms): 4,268 s on 16 vCPUs (Intel Xeon).", "rev-vdW-DF2 single point of a molecule in our DFT code, with a search for lower electronic states, 2 runs (8 to 22 atoms): 13 to 29 s each on 8 vCPUs (AMD EPYC).", "RPBE single point of a molecule in our DFT code, with a search for lower electronic states, 2 runs (8 to 22 atoms): 12 to 18 s each on 8 vCPUs (AMD EPYC).", "HSE06-D3(BJ) single point of a molecule in our DFT code, with a search for lower electronic states (22 atoms): 242 s on 16 vCPUs (Intel Xeon).", "ωB97M-V single point of a molecule in our DFT code, with a search for lower electronic states (22 atoms): 772 s on 16 vCPUs (Intel Xeon).", "HSE06-D3(BJ) single point of a molecule in our DFT code, with a search for lower electronic states (8 atoms): 21 s on 8 vCPUs (AMD EPYC).", "ωB97M-V single point of a molecule in our DFT code, with a search for lower electronic states (8 atoms): 44 s on 8 vCPUs (AMD EPYC).", "HSE06-D3(BJ) single point in our DFT code, with a search for lower electronic states (112 atoms): 18 s on one H200.", "ωB97M-V single point in our DFT code, with a search for lower electronic states (112 atoms): 29 s on one H200.", "rev-vdW-DF2 single points on 5 structures in our DFT code, with a search for lower electronic states (134 atoms): 221 s on 16 vCPUs (AMD EPYC).", "RPBE single points on 5 structures in our DFT code, with a search for lower electronic states (134 atoms): 136 s on 16 vCPUs (AMD EPYC).", "HSE06-D3(BJ) single points on 5 structures in our DFT code, with a search for lower electronic states (134 atoms): 3,491 s on 16 vCPUs (Intel Xeon).", "a run of our DFT code that needed more memory (126 atoms): 465 s on 16 vCPUs (AMD EPYC).", "ωB97M-V single points on 5 structures in our DFT code, with a search for lower electronic states (134 atoms): 191 s on one H100.", "r²SCAN+rVV10 force constants by finite differences in our DFT code, 6 runs (112 to 134 atoms): 234 to 2,230 s each on 16 vCPUs (AMD EPYC, Intel Xeon).", "r²SCAN+rVV10 force constants by finite differences in our DFT code, 2 runs (8 to 22 atoms): 89 to 223 s each on 8 vCPUs (AMD EPYC)."]}